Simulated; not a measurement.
{"material": "amorphous SiO₂/largely crystalline HfO₂ with an oxide layer of 75% Dy and 25% Ta", "family": "dipole layers between amorphous silica and largely crystalline hafnia", "design": {"dopant": "Dy", "codopant": "Ta", "share": 25}, "added_cations_1e14_per_cm2": {"Dy": 5.44, "Ta": 1.81}, "method": "Learned potentials made this structure. NEP89 quenched the two films, and PET-MAD relaxed them, and then, with every mass set to 25 u, melted the middle of the stack at 5000 K, held it at 3200 K for 4.5 ps, cooled it to 1400 K in 9 ps and then to 100 K, and relaxed it. r²SCAN in our DFT code at 500 eV (PAW, Γ point, dipole correction) then relaxed it for up to 12 steps, towards 0.12 eV/Å. Atoms tagged 0 stayed where the potentials put them, and those tagged 2 moved as one body. The undoped stacks' and crystalline oxides' values were calculated beforehand in our DFT code, with the same PAW files. A threshold shift is the vacuum step of a blank, which is the same stack with a layer of HfO₂, less this stack's. The learned potential is poor for open 4f shells, so it melted Y in place of Dy, and only the DFT relaxation tells the two apart. There Dy is trivalent, with its 4f electrons held in the core, so their levels are left out of the gap.", "check_against_measurements": "This method missed its check: for six elements, differences between mean shifts were 0.32 V off, where 0.25 was allowed and predicting no change gives 0.44. That supports a large change's direction, and not its size. The other quantities are unchecked. Measured with Dy alone, in other stacks: about −0.25 V from a 1 nm cap, of which an unknown share reached the interface (Van Elshocht et al., Journal of Vacuum Science and Technology B 27, 209, 2009).", "limits": "There is no silicon channel, gate metal or fixed charge, and the layer was put at the interface by hand. The potentials have no explicit long-range electrostatics. PET-MAD's energies favour large dipoles more than r²SCAN's do, so it probably exaggerates differences between layers. The slab's free faces can set its gap. The melt's height is fixed by an assumed volume for each oxide, which the added thickness mostly repeats.", "note": "This is one small glass. Its step scatters from glass to glass by 0.6 to 1.2 V, depending on the layer, so only the mean of many is a prediction. A state's shares are as our DFT code divides it among the atoms, and another division would give other shares.", "caution": "Some of these results are doubtful; see the notes after them.", "zero_of_the_shifts": "The blank only adds HfO₂ to HfO₂, which should shift nothing, yet its vacuum step lies 0.26 ± 0.05 V from that of the stack with no layer, for an unknown cause. So the zero of these shifts is unsure by about that much, and those from the blank were mostly more negative than the measured ones.", "threshold_shift_of_all_cells_V": {"mean": -0.302, "standard_error": 0.072, "cells": 127, "mean_from_the_stack_with_no_layer": -0.039}, "r2SCAN": {"vacuum_step_hafnia_less_silica_eV": -2.154, "slab_gap_eV": 3.767, "highest_filled_state_shares": {"O": 0.94, "Si": 0.02, "Hf": 0.01, "Dy": 0.03, "Ta": 0.0}, "lowest_empty_state_shares": {"O": 0.4, "Si": 0.0, "Hf": 0.6, "Dy": 0.0, "Ta": 0.0}, "threshold_shift_V": 1.064, "largest_force_left_eV_per_angstrom": 0.071, "dopants": {"Dy": {"effective_coordination_number": 4.85, "oxygen_bond_angstrom": 2.246, "share_of_its_oxygens_on_Si": 0.23, "share_of_its_oxygens_on_Hf": 0.5}, "Ta": {"effective_coordination_number": 4.62, "oxygen_bond_angstrom": 1.916, "share_of_its_oxygens_on_Si": 0.1, "share_of_its_oxygens_on_Hf": 0.5}}, "Si_O_Si_bridges": 45, "oxygens_on_one_Si": 6, "O_O_bonds": 0}, "structure_from_the_learned_potentials": {"cell_angstrom": [10.5, 10.5, 29.0], "elements": "O O O Si O O Si Si O O O O O O Si O O Si Si O O O Si O O Si Si Si Si O O O Si Si O O O O O O O O O Si O Si O O O O O O Si Si Si O Si O Si O Si O O Si O Si Si O O O O O O O Hf Hf O O O Hf O O O Hf O Hf Hf O O O O Hf O Hf O O Hf O Hf O Hf O O Hf O Hf O O O O O O Hf O O O O Hf Hf Hf O O O O O Hf O Hf O O O Hf Hf Hf O O Hf O Hf O O O O O O O O Dy O O O Ta Dy O O Ta O Dy O O O O Dy Dy O Dy", "tags": "0101010001001100011110011111000000101000011100110011001110000000111100112121111221111222211111112111122221221222211122112221111212112112212211211111111111111111111111", "positions_angstrom": [[1.491, 1.993, 8.738], [2.668, 4.011, 10.376], [9.067, 2.102, 5.232], [5.046, 8.576, 11.721], [9.126, 8.83, 7.39], [2.656, 6.379, 12.638], [10.117, 4.784, 8.114], [3.852, 3.66, 6.401], [1.049, 8.034, 7.457], [5.02, 8.52, 10.086], [8.272, 7.332, 5.39], [5.706, 0.946, 7.959], [7.246, 2.226, 9.607], [0.35, 10.142, 8.926], [5.2, 6.271, 7.016], [8.322, 10.027, 5.195], [3.523, 3.583, 7.961], [0.588, 1.022, 9.708], [3.542, 3.031, 11.409], [0.31, 4.711, 12.443], [8.75, 9.06, 11.722], [2.605, 4.09, 5.489], [10.39, 8.672, 8.392], [1.225, 0.749, 11.172], [9.072, 6.409, 11.567], [8.368, 2.307, 10.77], [7.547, 10.096, 11.384], [9.704, 4.903, 11.333], [1.323, 4.971, 5.863], [8.034, 4.657, 5.586], [4.728, 7.453, 6.01], [4.507, 6.543, 8.463], [7.152, 0.854, 8.71], [3.943, 8.838, 6.306], [2.589, 7.518, 10.074], [4.949, 4.838, 6.311], [10.11, 4.765, 9.725], [9.481, 3.463, 7.41], [6.614, 1.457, 5.513], [8.233, 0.871, 7.491], [0.058, 4.29, 5.124], [7.426, 10.154, 9.758], [4.873, 3.562, 12.113], [3.878, 7.88, 9.133], [1.112, 4.947, 7.492], [1.286, 8.006, 5.844], [9.711, 1.785, 10.066], [3.761, 1.925, 10.185], [4.82, 10.1, 5.879], [6.773, 6.34, 7.277], [8.5, 3.741, 11.486], [9.982, 7.822, 9.669], [9.26, 3.594, 5.793], [5.319, 1.043, 6.369], [2.81, 2.87, 9.191], [3.469, 8.798, 12.131], [1.483, 1.344, 12.662], [9.29, 6.03, 7.474], [9.034, 8.709, 5.765], [0.013, 8.662, 5.116], [8.076, 6.075, 6.393], [2.578, 8.879, 5.456], [1.52, 6.485, 5.366], [8.101, 0.973, 5.868], [6.108, 9.801, 12.075], [2.344, 7.665, 11.704], [9.759, 7.844, 11.265], [0.742, 8.023, 11.96], [3.565, 8.89, 7.885], [4.25, 2.17, 5.973], [7.872, 1.165, 11.919], [8.513, 2.966, 15.087], [6.842, 5.35, 23.178], [2.865, 2.918, 17.484], [4.13, 5.587, 23.278], [4.207, 8.892, 19.452], [6.978, 0.545, 15.308], [0.002, 8.74, 17.744], [0.021, 5.511, 17.946], [4.246, 1.685, 23.317], [8.154, 0.236, 23.32], [8.13, 6.83, 18.811], [10.217, 10.426, 19.481], [1.238, 7.094, 18.155], [1.514, 7.165, 16.056], [6.911, 7.278, 22.491], [1.348, 3.543, 21.708], [5.208, 7.3, 23.71], [10.428, 3.468, 23.297], [2.533, 8.712, 18.341], [4.99, 3.392, 19.798], [10.321, 2.131, 15.425], [6.218, 4.219, 14.664], [3.796, 1.819, 18.907], [8.179, 1.302, 20.969], [2.316, 3.768, 19.862], [9.504, 9.058, 23.113], [3.322, 0.43, 17.27], [1.272, 10.412, 17.904], [7.457, 9.113, 18.299], [9.385, 1.732, 19.358], [7.97, 8.036, 23.884], [8.257, 6.16, 21.346], [9.12, 5.087, 22.871], [5.637, 1.934, 21.884], [6.632, 3.446, 18.414], [2.66, 2.094, 22.235], [4.84, 5.374, 21.463], [2.434, 6.593, 20.21], [2.276, 5.0, 22.714], [2.924, 10.476, 23.477], [8.429, 8.991, 21.402], [6.332, 3.856, 21.729], [0.138, 1.864, 17.618], [5.099, 0.213, 19.428], [0.888, 3.744, 15.777], [10.203, 6.747, 23.357], [4.119, 8.914, 22.947], [1.143, 3.821, 17.958], [6.444, 7.136, 17.829], [4.577, 3.635, 23.792], [5.438, 10.495, 23.437], [7.965, 3.274, 22.776], [7.748, 1.715, 18.264], [3.212, 9.358, 21.182], [9.257, 5.414, 19.629], [7.574, 4.028, 20.126], [9.331, 1.779, 22.654], [5.402, 5.109, 17.82], [0.152, 0.33, 23.264], [5.069, 7.063, 19.447], [9.119, 8.684, 19.307], [6.774, 0.094, 21.811], [3.875, 5.309, 19.488], [0.176, 1.76, 13.523], [2.823, 7.328, 23.173], [1.633, 0.198, 21.744], [10.432, 7.21, 19.926], [1.24, 6.805, 21.966], [5.744, 8.749, 21.544], [0.259, 1.81, 21.202], [0.016, 5.106, 21.345], [0.782, 8.774, 22.08], [5.349, 2.253, 17.448], [8.061, 4.47, 17.384], [2.49, 2.618, 12.569], [3.981, 9.353, 15.043], [4.27, 3.833, 16.113], [2.207, 0.754, 19.645], [6.847, 6.531, 15.971], [2.71, 5.563, 17.802], [3.135, 0.441, 15.242], [3.582, 7.467, 15.994], [3.598, 5.519, 14.949], [9.348, 5.688, 14.819], [7.878, 4.928, 15.547], [1.194, 0.456, 15.881], [6.267, 0.141, 17.225], [4.307, 1.893, 14.886], [5.076, 8.564, 17.409], [5.613, 7.246, 12.391], [2.303, 0.28, 13.533], [1.045, 5.586, 14.298], [6.638, 2.023, 13.999], [10.155, 3.558, 19.404], [4.754, 5.491, 13.094]]}, "structure_after_r2SCAN": {"cell_angstrom": [10.5, 10.5, 29.0], "elements": "O O O Si O O Si Si O O O O O O Si O O Si Si O O O Si O O Si Si Si Si O O O Si Si O O O O O O O O O Si O Si O O O O O O Si Si Si O Si O Si O Si O O Si O Si Si O O O O O O O Hf Hf O O O Hf O O O Hf O Hf Hf O O O O Hf O Hf O O Hf O Hf O Hf O O Hf O Hf O O O O O O Hf O O O O Hf Hf Hf O O O O O Hf O Hf O O O Hf Hf Hf O O Hf O Hf O O O O O O O O Dy O O O Ta Dy O O Ta O Dy O O O O Dy Dy O Dy", "tags": "0101010001001100011110011111000000101000011100110011001110000000111100112121111221111222211111112111122221221222211122112221111212112112212211211111111111111111111111", "positions_angstrom": [[1.491, 1.993, 8.738], [2.642, 3.96, 10.385], [9.067, 2.102, 5.232], [5.13, 8.5, 11.668], [9.126, 8.83, 7.39], [2.764, 6.289, 12.63], [10.117, 4.784, 8.114], [3.852, 3.66, 6.401], [1.049, 8.034, 7.457], [5.061, 8.538, 10.039], [8.272, 7.332, 5.39], [5.706, 0.946, 7.959], [7.27, 2.206, 9.628], [0.323, 10.155, 8.872], [5.2, 6.271, 7.016], [8.322, 10.027, 5.195], [3.523, 3.583, 7.961], [0.604, 0.999, 9.675], [3.538, 2.975, 11.38], [0.405, 4.558, 12.346], [8.829, 9.017, 11.707], [2.605, 4.09, 5.489], [10.39, 8.672, 8.392], [1.312, 0.627, 11.077], [9.174, 6.361, 11.6], [8.402, 2.277, 10.778], [7.618, 10.029, 11.348], [9.751, 4.844, 11.317], [1.323, 4.971, 5.863], [8.034, 4.657, 5.586], [4.728, 7.453, 6.01], [4.507, 6.543, 8.463], [7.152, 0.854, 8.71], [3.943, 8.838, 6.306], [2.633, 7.479, 10.074], [4.949, 4.838, 6.311], [10.111, 4.739, 9.713], [9.481, 3.463, 7.41], [6.614, 1.457, 5.513], [8.233, 0.871, 7.491], [0.058, 4.29, 5.124], [7.462, 10.132, 9.733], [4.875, 3.509, 12.052], [3.895, 7.883, 9.123], [1.112, 4.947, 7.492], [1.286, 8.006, 5.844], [9.759, 1.774, 10.105], [3.771, 1.895, 10.144], [4.82, 10.1, 5.879], [6.773, 6.34, 7.277], [8.523, 3.71, 11.496], [10.037, 7.805, 9.676], [9.26, 3.594, 5.793], [5.319, 1.043, 6.369], [2.811, 2.854, 9.176], [3.569, 8.7, 12.11], [1.566, 1.171, 12.572], [9.29, 6.03, 7.474], [9.034, 8.709, 5.765], [0.013, 8.662, 5.116], [8.076, 6.075, 6.393], [2.578, 8.879, 5.456], [1.52, 6.485, 5.366], [8.101, 0.973, 5.868], [6.185, 9.732, 12.061], [2.427, 7.582, 11.708], [9.85, 7.796, 11.274], [0.831, 7.962, 11.964], [3.565, 8.89, 7.885], [4.25, 2.17, 5.973], [7.924, 1.098, 11.9], [8.583, 2.637, 14.983], [6.86, 4.931, 22.966], [2.974, 2.534, 17.319], [4.148, 5.168, 23.066], [4.326, 8.507, 19.273], [7.181, 0.182, 15.165], [0.11, 8.326, 17.616], [0.124, 5.097, 17.808], [4.264, 1.266, 23.106], [8.172, -0.183, 23.108], [8.226, 6.457, 18.609], [10.329, 10.004, 19.341], [1.318, 6.681, 18.06], [1.556, 6.795, 15.935], [6.929, 6.859, 22.28], [1.366, 3.124, 21.497], [5.226, 6.881, 23.499], [10.446, 3.049, 23.085], [2.671, 8.277, 18.116], [5.067, 2.997, 19.598], [10.364, 1.749, 15.312], [6.299, 3.88, 14.559], [3.899, 1.413, 18.723], [8.212, 0.876, 20.753], [2.375, 3.384, 19.678], [9.522, 8.639, 22.901], [3.434, 0.036, 17.122], [1.379, 9.984, 17.732], [7.569, 8.736, 18.112], [9.465, 1.298, 19.167], [7.988, 7.617, 23.673], [8.275, 5.742, 21.135], [9.138, 4.668, 22.66], [5.655, 1.515, 21.673], [6.716, 3.046, 18.213], [2.678, 1.675, 22.024], [4.858, 4.956, 21.251], [2.481, 6.181, 19.994], [2.294, 4.581, 22.503], [2.943, 10.058, 23.265], [8.447, 8.572, 21.191], [6.35, 3.437, 21.518], [0.241, 1.432, 17.455], [5.225, -0.172, 19.313], [0.958, 3.344, 15.641], [10.221, 6.328, 23.146], [4.137, 8.495, 22.735], [1.228, 3.403, 17.794], [6.547, 6.776, 17.637], [4.595, 3.216, 23.58], [5.456, 10.076, 23.226], [7.983, 2.856, 22.564], [7.848, 1.329, 18.047], [3.238, 8.94, 20.966], [9.284, 4.982, 19.418], [7.622, 3.615, 19.935], [9.349, 1.36, 22.442], [5.481, 4.701, 17.618], [0.17, -0.089, 23.053], [5.148, 6.656, 19.238], [9.202, 8.276, 19.141], [6.792, -0.324, 21.6], [3.957, 4.9, 19.272], [0.224, 1.478, 13.413], [2.841, 6.909, 22.961], [1.651, -0.221, 21.532], [10.482, 6.789, 19.783], [1.258, 6.386, 21.754], [5.762, 8.33, 21.332], [0.284, 1.399, 21.0], [0.027, 4.676, 21.134], [0.8, 8.355, 21.869], [5.439, 1.846, 17.27], [8.155, 4.135, 17.262], [2.523, 2.489, 12.556], [4.016, 8.956, 14.883], [4.353, 3.478, 15.931], [2.294, 0.36, 19.456], [6.928, 6.188, 15.786], [2.803, 5.177, 17.6], [3.232, 0.069, 15.09], [3.613, 7.119, 15.945], [3.666, 5.212, 14.839], [9.452, 5.335, 14.708], [7.983, 4.576, 15.412], [1.305, 0.046, 15.729], [6.388, -0.233, 17.041], [4.466, 1.49, 14.763], [5.198, 8.231, 17.26], [5.722, 7.147, 12.256], [2.414, 0.09, 13.385], [1.182, 5.277, 14.228], [6.699, 1.682, 13.911], [10.208, 3.128, 19.211], [4.897, 5.391, 13.047]]}, "notes_on_the_results": {"known_limit": "Where our DFT code holds a lanthanide's 4f shell in the core, it uses pslibrary's PAW files with an added f projector. That projector was set by agreement with VASP, so a repeat in VASP isn't wholly independent. "}, "run_times": ["melt and quench of 2 cells with the learned potential PET-MAD, 64 runs (166 atoms): 2,088 to 6,981 s each on 4 vCPUs (AMD EPYC, Intel Xeon).", "r²SCAN relaxation in our DFT code, 127 runs (166 atoms): 126 to 1,321 s each on 16 vCPUs (AMD EPYC, Intel Xeon).", "HSE06 single point in our DFT code, 4 runs (166 atoms): 553 to 970 s each on 16 vCPUs (AMD EPYC, Intel Xeon)."]}